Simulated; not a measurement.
{"kind": "a ferroelectric domain wall in a random alloy", "material": "Al₀.₉₅₄Sc₀.₀₄₆N", "phase": "wurtzite (P6₃mc), whose non-polar parent has flat hexagonal layers. That phase is assumed, and needn't be the stable one, nor switch in practice", "condition": "on its own relaxed lattice", "wall": "180° wall on (21-30), an IDB* with a kink every 2½ cells, whose step moves those kinks", "method": "Plane-wave PAW DFT at 0 K, with no applied field and no zero-point energy, in the DFT code, whose builds are named with the runs below. The main method is r²SCAN+rVV10, on whose forces the structures were relaxed. The periodic cell has 216 sites and two walls, and is 28 Å long. It holds one random arrangement (number 1), with the guests spread evenly over the planes, and its lattice is the single domain's, relaxed in the host's shape. The wall's energy is the mean of four walls, from two cells in which the domains have changed places, so that the alloy's local preference for either domain cancels. One wall was then put at four places, 1.0 Å apart, which climbing elastic bands join. The learned potential PET-MAD proposed starts and steps. It relaxed 6 shaken copies of each single domain, 11 of each place of the wall and several starting paths for each band, and DFT tried the lowest. A copy of a single domain in which a row had reversed wasn't counted, though in a rich alloy one can be lower. The values in r²SCAN, PBEsol, LDA and HSE06 are single points on the main method's structures, stretched as each one's lattice of the pure host is, which tend to agree better than separate relaxations would. In a rich alloy the pure host's stretch leaves the other methods under stress. The DFT code's energies are on a shifted 2×2×1 k-mesh, at a cutoff of 540 eV (510 in HSE06). Its search for lower electronic states was on for each of those points, which were closed shells, without spin. Each step reverses only two columns, so its barrier goes by the few cations in those, and no mean is given.", "numerical_checks": "One arrangement in a small cell is only a sample. Along one series of AlScN the wall's energy strayed from a smooth trend by up to about 20%. Barriers hold only for the cell that is named, since in AlN eight lone defects' effects on one changed by 100% of their mean size, on average, in a cell of twice the area.", "series": ["The 180° wall on (21-30), an IDB* with a kink every 2½ cells, whose step moves those kinks, in AlN alloyed with Sc, in arrangement 1, changing the share of its Al that is replaced", "The 180° wall on (21-30), an IDB* with a kink every 2½ cells, whose step moves those kinks, in AlN with about 4% of its Al replaced, in arrangement 1, changing the guests"], "lab_check": "No measured barrier or binding energy was found, nor any directly measured wall energy, so those are unchecked. The main method met five of six marks on walls' structure and gap, which were set beforehand. At GaN's (10-10) wall one domain's Ga layers lie 7.5 pm along c from the other's N layers, against a measured 8 ± 1 (7% less), and the wall expands by 4.7 pm, against 0 ± 4, which is the miss (1.7% of the planes' spacing; Labat et al., doi:10.1021/acsnano.5b03857). That plane is lower than (11-20), as is seen. The gap there is unchanged within 0.4%, where luminescence suggests a fall of 0.55% (arXiv:1607.04036). That met its mark only barely, so small changes of a gap shouldn't be trusted. In GaN with 31% Sc, the steps between facing columns are 2% larger for the metals, and 15% smaller for N, than those imaged in a film that its authors modelled at that share (arXiv:2312.08645).", "wall_energy_mJ_per_m2": {"r²SCAN+rVV10": 264, "r²SCAN": 252, "PBEsol": 255, "LDA": 268, "HSE06": 253}, "agreement": "The methods agree on the sign of the wall's energy, and span 6% of the largest value.", "frame": "The wall lies in the xy plane, with the domain A above it and B below, and a step moves it upwards, so that B grows. From the non-polar parent, A's cations are shifted against its anions towards +x, and B's towards −x, and at a 90° wall both towards +z as well. A row is a line of atoms along x.", "steps": [{"band": 1, "cations_in_the_rows_that_reverse": {"Al": 3, "Sc": 1}, "barrier_upwards_and_downwards_eV": {"r²SCAN+rVV10": [0.885, 0.799], "r²SCAN": [0.895, 0.808], "PBEsol": [0.801, 0.736], "LDA": [0.829, 0.762], "HSE06": [0.879, 0.796]}}, {"band": 2, "cations_in_the_rows_that_reverse": {"Al": 3, "Sc": 1}, "barrier_upwards_and_downwards_eV": {"r²SCAN+rVV10": [0.791, 0.898], "r²SCAN": [0.8, 0.907], "PBEsol": [0.729, 0.812], "LDA": [0.755, 0.841], "HSE06": [0.788, 0.892]}}, {"band": 3, "cations_in_the_rows_that_reverse": {"Al": 4}, "barrier_upwards_and_downwards_eV": {"r²SCAN+rVV10": [1.212, 0.961], "r²SCAN": [1.203, 0.967], "PBEsol": [1.112, 0.864], "LDA": [1.161, 0.899], "HSE06": [1.189, 0.943]}}], "in_r²SCAN+rVV10": {"lattice_Å": {"a": 3.124, "c": 4.984}, "shift_between_the_domains_as_a_share_of_the_pure_host's": 0.993, "wall's_area_in_the_cell_Å2": 82.4, "pure_host's_wall_energy_mJ_per_m2": 292, "bonds_and_charges": {"about": "An ion's neighbours are the counter-ions within 1.27 times the mean of its three shortest bonds.", "in_a_single_domain": {"Al": {"ions_by_number_of_neighbours": {"4": 103}, "shortest_mean_longest_bond_Å": [1.86, 1.892, 1.95], "least_and_most_Bader_charge": [2.5, 2.5]}, "N": {"least_and_most_Bader_charge": [-2.5, -2.34]}, "Sc": {"ions_by_number_of_neighbours": {"4": 5}, "shortest_mean_longest_bond_Å": [2.042, 2.053, 2.081], "least_and_most_Bader_charge": [1.89, 1.89]}}, "within_2.9_Å_of_the_walls": {"Al": {"ions_by_number_of_neighbours": {"4": 45}, "shortest_mean_longest_bond_Å": [1.84, 1.887, 1.989], "least_and_most_Bader_charge": [2.5, 2.51]}, "N": {"least_and_most_Bader_charge": [-2.51, -2.33]}, "Sc": {"ions_by_number_of_neighbours": {"4": 3}, "shortest_mean_longest_bond_Å": [2.016, 2.056, 2.121], "least_and_most_Bader_charge": [1.89, 1.89]}}}}, "gap_on_the_k-mesh,_which_misses_Γ,_in_a_single_domain_and_with_the_walls_eV": {"r²SCAN+rVV10": [5.18, 4.89], "HSE06": [6.09, 5.83]}, "structure_in_r²SCAN+rVV10": {"about": "The atoms within 2.9 Å of the plane where the domains were joined, in Å.", "cell": [[9.968, 0.0, 0.0], [0.0, 8.266, 0.0], [-0.018, 2.929, 27.702]], "atoms": ["Al -0.409 2.373 -2.752", "N 2.667 2.387 -2.814", "Al 4.563 2.374 -2.830", "N 7.669 2.380 -2.768", "Al 2.058 4.123 -2.454", "N 0.165 4.141 -2.407", "Al 7.062 4.129 -2.400", "N 5.165 4.130 -2.433", "Al -0.422 7.687 -1.714", "N 2.716 7.793 -1.890", "Al 4.584 7.696 -1.836", "N 7.646 7.670 -1.742", "Al 2.098 1.217 -1.466", "N 0.179 1.187 -1.409", "Al 7.087 1.175 -1.456", "N 5.191 1.151 -1.594", "Al -0.417 4.761 -0.718", "N 2.664 4.591 -0.775", "Al 4.570 4.735 -0.752", "N 7.613 4.738 -0.712", "Sc 2.228 6.518 -0.369", "N 0.109 6.511 -0.351", "Al 7.037 6.488 -0.407", "N 5.048 6.527 -0.401", "Al 0.272 1.777 0.384", "N 2.258 1.735 0.388", "Sc 5.086 1.746 0.360", "N 7.204 1.758 0.338", "Al 2.738 3.526 0.749", "N -0.302 3.526 0.718", "Al 7.729 3.504 0.719", "N 4.647 3.670 0.773", "Al 0.226 7.093 1.445", "N 2.118 7.113 1.584", "Al 5.216 7.048 1.450", "N 7.136 7.083 1.366", "Al 2.725 0.567 1.828", "N -0.331 0.599 1.731", "Al 7.736 0.575 1.693", "N 4.594 0.469 1.882", "Al 0.246 4.133 2.415", "N 2.141 4.132 2.432", "Al 5.254 4.142 2.451", "N 7.153 4.130 2.413", "Al 2.747 5.889 2.815", "N -0.352 5.895 2.768", "Al 7.723 5.914 2.711", "N 4.635 5.876 2.793"]}, "run_times": ["r²SCAN+rVV10 relaxation of the unit cell, with starts or steps proposed by the learned potential PET-MAD, and its Berry phases (4 atoms): 26 s on 8 vCPUs (AMD EPYC).", "r²SCAN+rVV10 relaxations and elastic bands of a clean wall in the DFT code, with starts or steps proposed by the learned potential PET-MAD (108 atoms): 710 s on 8 vCPUs (AMD EPYC).", "r²SCAN+rVV10 single points, with a search for lower electronic states, 2 runs (108 to 216 atoms): 142 to 1,327 s each on 8 vCPUs (AMD EPYC).", "r²SCAN+rVV10 relaxations of the alloy's two single domains, in the DFT code, with starts or steps proposed by the learned potential PET-MAD (216 atoms): 309 s on 8 vCPUs (AMD EPYC).", "r²SCAN+rVV10 relaxations of the alloy with the wall at one place, in the DFT code, with starts or steps proposed by the learned potential PET-MAD, 5 runs (216 atoms): 133 to 170 s each on 8 vCPUs (AMD EPYC).", "r²SCAN+rVV10 elastic bands of one step of the wall, in the DFT code, with starts or steps proposed by the learned potential PET-MAD, 3 runs (216 atoms): 814 to 918 s each on 8 vCPUs (AMD EPYC).", "r²SCAN relaxation of the unit cell, with starts or steps proposed by the learned potential PET-MAD, and its Berry phases (4 atoms): 22 s on 8 vCPUs (AMD EPYC).", "r²SCAN single points, with a search for lower electronic states (216 atoms): 1,177 s on 8 vCPUs (AMD EPYC).", "PBEsol relaxation of the unit cell, with starts or steps proposed by the learned potential PET-MAD, and its Berry phases (4 atoms): 20 s on 8 vCPUs (AMD EPYC).", "PBEsol single points, with a search for lower electronic states (216 atoms): 260 s on 8 vCPUs (AMD EPYC).", "LDA relaxation of the unit cell, with starts or steps proposed by the learned potential PET-MAD, and its Berry phases (4 atoms): 17 s on 8 vCPUs (AMD EPYC).", "LDA single points, with a search for lower electronic states (216 atoms): 376 s on 8 vCPUs (AMD EPYC).", "HSE06 relaxation of the unit cell, with starts or steps proposed by the learned potential PET-MAD (4 atoms): 19 s on 8 vCPUs (AMD EPYC).", "HSE06 single points, with a search for lower electronic states (216 atoms): 120 s on one H200."]}